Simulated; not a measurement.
{"material": "amorphous SiO₂/largely crystalline HfO₂ with an oxide layer of 75% Al and 25% P", "family": "dipole layers between amorphous silica and largely crystalline hafnia", "design": {"dopant": "Al", "codopant": "P", "share": 25}, "added_cations_1e14_per_cm2": {"Al": 5.44, "P": 1.81}, "method": "Learned potentials made this structure. NEP89 quenched the two films, and PET-MAD relaxed them, and then, with every mass set to 25 u, melted the middle of the stack at 5000 K, held it at 3200 K for 4.5 ps, cooled it to 1400 K in 9 ps and then to 100 K, and relaxed it. r²SCAN at 500 eV (PAW, Γ point, dipole correction) then relaxed it for up to 12 steps, towards 0.12 eV/Å. Atoms tagged 0 stayed where the potentials put them, and those tagged 2 moved as one body. The undoped stacks' and crystalline oxides' values were calculated beforehand in the DFT code, with the same PAW files. A threshold shift is the vacuum step of a blank, which is the same stack with a layer of HfO₂, less this stack's. In trials with P alone, no chain of bonds joined the silica to the hafnia in 3 of 16 cells. The shift of such a cell is that of two separate faces with the oxide between them, and not of a bonded gate stack.", "check_against_measurements": "This method missed its check: for six elements, differences between mean shifts were 0.32 V off, where 0.25 was allowed and predicting no change gives 0.44. That supports a large change's direction, and not its size. The other quantities are unchecked. Measured with Al alone, in other stacks: +40 mV for each 10¹⁴/cm² (Suarez-Segovia et al., IEEE Electron Device Letters), and +0.12 V for 0.56 nm of its oxide (Zheng et al., IEEE Transactions on Electron Devices, 2022). No measured shift was compared for P.", "limits": "There is no silicon channel, gate metal or fixed charge, and the layer was put at the interface by hand. The potentials have no explicit long-range electrostatics. PET-MAD's energies favour large dipoles more than r²SCAN's do, so it probably exaggerates differences between layers. The slab's free faces can set its gap. The melt's height is fixed by an assumed volume for each oxide, which the added thickness mostly repeats.", "note": "This is one small glass. Its step scatters from glass to glass by 0.6 to 1.2 V, depending on the layer, so only the mean of many is a prediction. A state's shares are as the DFT code divides it among the atoms, and another division would give other shares.", "zero_of_the_shifts": "The blank only adds HfO₂ to HfO₂, which should shift nothing, yet its vacuum step lies 0.26 ± 0.05 V from that of the stack with no layer, for an unknown cause. So the zero of these shifts is unsure by about that much, and those from the blank were mostly more negative than the measured ones.", "threshold_shift_of_all_cells_V": {"mean": 0.041, "standard_error": 0.094, "cells": 127, "mean_from_the_stack_with_no_layer": 0.302}, "r2SCAN": {"vacuum_step_hafnia_less_silica_eV": -1.509, "slab_gap_eV": 4.118, "highest_filled_state_shares": {"O": 0.95, "Si": 0.0, "Hf": 0.02, "Al": 0.02, "P": 0.0}, "lowest_empty_state_shares": {"O": 0.38, "Si": 0.0, "Hf": 0.61, "Al": 0.0, "P": 0.0}, "threshold_shift_V": -0.494, "largest_force_left_eV_per_angstrom": 0.117, "dopants": {"Al": {"effective_coordination_number": 4.44, "oxygen_bond_angstrom": 1.81, "share_of_its_oxygens_on_Si": 0.28, "share_of_its_oxygens_on_Hf": 0.56}, "P": {"effective_coordination_number": 3.99, "oxygen_bond_angstrom": 1.534, "share_of_its_oxygens_on_Si": 0.12, "share_of_its_oxygens_on_Hf": 0.5}}, "Si_O_Si_bridges": 43, "oxygens_on_one_Si": 10, "O_O_bonds": 0}, "structure_from_the_learned_potentials": {"cell_angstrom": [10.5, 10.5, 30.0], "elements": "O O Si O Si Si Si O O O O Si O O O O O O O Si O Si O Si O Si Si O O Si O Si O O O O O Si O O Si O Si Si O O Si O O O O Si Si O O O Si O Si O O O O O O O O Si O Si Si O Hf O O Hf O Hf O O Hf O Hf O O O O O Hf Hf O O Hf O O O O Hf O O Hf O O O O O O O Hf Hf O O O O Hf O Hf O Hf Hf O O Hf Hf Hf O O Hf O O Hf O Hf O O O O Hf O Hf O O O O O Al O Al Al O Al O O O P O Al O O O O O O Al P O", "tags": "0111000110110110100101010110110110111100010001011111101100011000100111012211111112222121122112112121121111221221212222211222112122222111221121211111111111111111111111", "positions_angstrom": [[1.367, 3.552, 9.434], [1.851, 5.471, 11.638], [7.047, 4.63, 9.89], [3.243, 3.175, 14.123], [2.68, 0.043, 7.639], [1.785, 3.06, 7.937], [7.221, 2.867, 6.322], [5.248, 6.305, 17.929], [8.912, 9.556, 11.376], [1.906, 1.447, 7.87], [6.899, 8.008, 11.482], [4.158, 8.222, 12.664], [5.672, 4.278, 9.026], [3.813, 7.124, 15.74], [5.01, 6.882, 12.809], [3.459, 10.0, 8.985], [9.478, 1.636, 12.121], [0.466, 3.497, 7.012], [2.461, 7.602, 8.964], [0.043, 0.817, 13.063], [6.526, 1.433, 5.921], [2.403, 7.7, 15.1], [8.234, 2.994, 7.675], [7.361, 9.514, 11.014], [9.153, 5.465, 6.945], [6.505, 6.602, 12.228], [6.711, 2.318, 15.309], [6.089, 9.77, 7.155], [6.441, 0.12, 11.804], [5.363, 0.449, 13.0], [8.081, 5.749, 9.263], [10.451, 9.079, 11.26], [1.359, 1.678, 13.448], [5.876, 3.805, 6.535], [9.895, 0.253, 14.435], [0.17, 7.622, 11.887], [6.421, 5.401, 11.172], [1.383, 4.059, 10.988], [10.291, 7.312, 8.258], [7.688, 7.738, 7.733], [4.943, 3.433, 7.846], [8.286, 2.017, 15.308], [8.811, 6.591, 8.066], [9.366, 3.856, 6.792], [3.839, 0.305, 6.491], [3.776, 8.506, 11.13], [5.399, 0.698, 6.887], [2.481, 3.01, 11.557], [8.08, 3.666, 12.881], [7.379, 6.124, 13.499], [2.707, 7.844, 13.4], [7.897, 4.686, 14.108], [8.961, 3.118, 11.674], [5.242, 8.067, 8.945], [7.944, 3.343, 10.399], [8.593, 10.428, 16.868], [3.756, 8.474, 9.516], [8.5, 3.417, 5.403], [6.584, 8.789, 8.322], [3.991, 1.186, 12.525], [9.331, 4.932, 14.767], [1.533, 9.385, 7.342], [3.312, 3.668, 7.636], [7.314, 9.8, 9.371], [6.0, 1.36, 14.166], [0.505, 9.265, 9.735], [5.182, 1.82, 8.078], [9.35, 0.92, 15.831], [10.332, 3.95, 11.454], [2.776, 2.19, 12.879], [1.046, 8.33, 8.521], [0.727, 10.135, 12.2], [8.42, 9.61, 23.063], [4.922, 0.545, 24.59], [4.464, 10.144, 16.81], [8.588, 10.115, 18.805], [1.658, 6.982, 20.275], [3.695, 5.428, 17.115], [6.917, 8.058, 16.204], [4.912, 9.442, 20.972], [10.327, 2.788, 20.371], [10.167, 5.478, 22.781], [1.415, 4.359, 23.067], [3.17, 0.222, 22.778], [3.168, 5.469, 22.772], [9.33, 3.273, 18.627], [10.17, 0.227, 22.77], [6.105, 1.913, 16.755], [1.23, 5.436, 19.019], [6.67, 6.945, 24.163], [1.418, 0.544, 24.591], [10.32, 5.045, 17.321], [5.484, 0.793, 18.211], [1.415, 2.986, 24.541], [1.329, 3.328, 18.743], [1.969, 6.273, 17.384], [4.915, 2.987, 24.545], [8.345, 5.046, 18.83], [3.167, 2.943, 22.585], [1.187, 6.594, 14.672], [6.58, 2.809, 20.447], [8.417, 5.798, 24.597], [7.813, 5.927, 17.106], [1.636, 1.643, 20.647], [1.367, 4.272, 20.957], [2.244, 0.282, 18.371], [10.168, 8.201, 22.584], [6.669, 8.199, 22.58], [6.489, 8.151, 20.457], [10.169, 6.948, 24.169], [4.919, 5.796, 24.586], [4.761, 6.89, 20.598], [10.17, 2.951, 22.583], [7.063, 6.295, 19.98], [3.17, 6.942, 24.16], [3.169, 8.195, 22.576], [10.17, 1.694, 24.165], [6.671, 0.226, 22.773], [6.67, 1.692, 24.168], [3.031, 3.059, 20.328], [8.404, 3.784, 20.893], [8.42, 0.544, 24.591], [1.419, 9.609, 23.062], [3.169, 1.692, 24.169], [10.353, 7.972, 20.46], [4.957, 4.114, 20.979], [8.418, 8.239, 24.536], [3.281, 8.252, 20.411], [4.918, 8.237, 24.534], [8.421, 2.986, 24.538], [4.918, 4.354, 23.066], [6.67, 5.474, 22.775], [8.419, 4.361, 23.068], [3.638, 8.322, 18.51], [6.482, 4.095, 18.959], [3.443, 4.806, 19.074], [1.421, 8.238, 24.535], [4.92, 9.608, 23.062], [9.892, 0.93, 19.797], [5.092, 8.259, 17.168], [1.421, 5.797, 24.592], [6.281, 9.353, 18.646], [6.664, 2.947, 22.588], [8.386, 8.03, 18.261], [4.823, 9.459, 13.462], [10.3, 5.944, 15.769], [9.875, 6.11, 19.734], [5.341, 5.465, 19.656], [2.663, 10.401, 16.763], [3.961, 3.57, 16.404], [0.221, 3.244, 17.296], [1.545, 3.658, 15.961], [9.421, 7.474, 16.027], [7.172, 1.155, 19.407], [2.821, 2.901, 15.61], [0.004, 1.655, 16.648], [1.337, 6.704, 12.728], [6.702, 3.935, 14.987], [8.388, 9.047, 20.777], [10.482, 9.242, 18.974], [2.779, 1.412, 15.826], [1.474, 9.428, 20.949], [2.028, 9.081, 15.766], [1.084, 0.174, 19.644], [8.14, 7.422, 16.869], [4.633, 1.936, 19.619]]}, "structure_after_r2SCAN": {"cell_angstrom": [10.5, 10.5, 30.0], "elements": "O O Si O Si Si Si O O O O Si O O O O O O O Si O Si O Si O Si Si O O Si O Si O O O O O Si O O Si O Si Si O O Si O O O O Si Si O O O Si O Si O O O O O O O O Si O Si Si O Hf O O Hf O Hf O O Hf O Hf O O O O O Hf Hf O O Hf O O O O Hf O O Hf O O O O O O O Hf Hf O O O O Hf O Hf O Hf Hf O O Hf Hf Hf O O Hf O O Hf O Hf O O O O Hf O Hf O O O O O Al O Al Al O Al O O O P O Al O O O O O O Al P O", "tags": "0111000110110110100101010110110110111100010001011111101100011000100111012211111112222121122112112121121111221221212222211222112122222111221121211111111111111111111111", "positions_angstrom": [[1.367, 3.552, 9.434], [1.884, 5.567, 11.542], [7.045, 4.638, 9.883], [3.332, 3.216, 13.996], [2.68, 0.043, 7.639], [1.785, 3.06, 7.937], [7.221, 2.867, 6.322], [5.355, 6.383, 17.742], [8.926, 9.591, 11.378], [1.906, 1.447, 7.87], [6.918, 8.021, 11.445], [4.18, 8.253, 12.64], [5.672, 4.278, 9.026], [3.907, 7.164, 15.568], [5.023, 6.906, 12.768], [3.459, 10.0, 8.985], [9.524, 1.678, 12.004], [0.466, 3.497, 7.012], [2.461, 7.602, 8.964], [0.1, 0.885, 12.944], [6.526, 1.433, 5.921], [2.445, 7.712, 15.034], [8.234, 2.994, 7.675], [7.381, 9.526, 11.001], [9.153, 5.465, 6.945], [6.516, 6.627, 12.192], [6.736, 2.363, 15.201], [6.089, 9.77, 7.155], [6.459, 0.132, 11.771], [5.37, 0.474, 12.94], [8.081, 5.749, 9.263], [10.458, 9.106, 11.254], [1.396, 1.785, 13.296], [5.876, 3.805, 6.535], [9.959, 0.311, 14.308], [0.152, 7.661, 11.907], [6.416, 5.412, 11.155], [1.427, 4.129, 10.952], [10.291, 7.312, 8.258], [7.688, 7.738, 7.733], [4.943, 3.433, 7.846], [8.31, 2.062, 15.138], [8.811, 6.591, 8.066], [9.366, 3.856, 6.792], [3.839, 0.305, 6.491], [3.786, 8.547, 11.117], [5.399, 0.698, 6.887], [2.597, 3.133, 11.472], [8.111, 3.704, 12.81], [7.412, 6.167, 13.45], [2.721, 7.89, 13.338], [7.926, 4.722, 14.034], [9.008, 3.17, 11.612], [5.242, 8.067, 8.945], [7.976, 3.368, 10.352], [8.662, 10.496, 16.706], [3.756, 8.474, 9.516], [8.5, 3.417, 5.403], [6.584, 8.789, 8.322], [4.004, 1.184, 12.412], [9.37, 4.951, 14.673], [1.533, 9.385, 7.342], [3.312, 3.668, 7.636], [7.314, 9.8, 9.371], [5.986, 1.416, 14.084], [0.505, 9.265, 9.735], [5.182, 1.82, 8.078], [9.396, 0.999, 15.675], [10.382, 4.016, 11.443], [2.841, 2.245, 12.756], [1.046, 8.33, 8.521], [0.784, 10.186, 12.116], [8.504, 9.655, 22.858], [5.006, 0.591, 24.386], [4.541, 10.206, 16.623], [8.658, 10.182, 18.633], [1.756, 7.063, 20.053], [3.827, 5.46, 16.934], [7.01, 8.15, 15.999], [5.004, 9.506, 20.759], [10.402, 2.86, 20.178], [10.252, 5.523, 22.577], [1.5, 4.404, 22.862], [3.254, 0.267, 22.574], [3.252, 5.514, 22.568], [9.407, 3.355, 18.437], [10.254, 0.272, 22.566], [6.174, 1.957, 16.657], [1.337, 5.511, 18.828], [6.754, 6.99, 23.959], [1.502, 0.589, 24.387], [10.417, 5.139, 17.166], [5.532, 0.814, 18.081], [1.499, 3.031, 24.337], [1.41, 3.396, 18.556], [2.11, 6.324, 17.187], [4.999, 3.033, 24.341], [8.434, 5.135, 18.632], [3.252, 2.989, 22.38], [1.246, 6.602, 14.579], [6.663, 2.878, 20.245], [8.501, 5.843, 24.393], [7.899, 6.009, 16.898], [1.702, 1.708, 20.467], [1.454, 4.341, 20.755], [2.326, 0.354, 18.209], [10.252, 8.246, 22.38], [6.753, 8.244, 22.376], [6.567, 8.192, 20.267], [10.254, 6.993, 23.965], [5.003, 5.841, 24.382], [4.834, 6.958, 20.376], [10.254, 2.996, 22.379], [7.147, 6.34, 19.799], [3.254, 6.988, 23.955], [3.253, 8.24, 22.372], [10.255, 1.739, 23.96], [6.755, 0.272, 22.569], [6.754, 1.737, 23.964], [3.108, 3.106, 20.138], [8.482, 3.847, 20.694], [8.504, 0.59, 24.386], [1.503, 9.654, 22.858], [3.254, 1.738, 23.965], [10.439, 8.033, 20.262], [5.05, 4.185, 20.776], [8.503, 8.285, 24.332], [3.365, 8.338, 20.196], [5.002, 8.282, 24.33], [8.505, 3.031, 24.334], [5.003, 4.4, 22.862], [6.754, 5.519, 22.57], [8.504, 4.406, 22.864], [3.718, 8.405, 18.303], [6.57, 4.158, 18.753], [3.548, 4.851, 18.872], [1.505, 8.283, 24.331], [5.004, 9.654, 22.858], [9.962, 1.003, 19.604], [5.178, 8.326, 16.964], [1.505, 5.842, 24.388], [6.36, 9.384, 18.452], [6.748, 2.992, 22.383], [8.475, 8.095, 18.068], [4.845, 9.49, 13.435], [10.34, 6.006, 15.617], [9.968, 6.176, 19.554], [5.429, 5.523, 19.455], [2.74, 10.445, 16.61], [4.04, 3.573, 16.277], [0.3, 3.33, 17.122], [1.629, 3.721, 15.799], [9.5, 7.556, 15.826], [7.232, 1.196, 19.242], [2.893, 2.938, 15.47], [0.046, 1.757, 16.466], [1.367, 6.754, 12.674], [6.72, 3.981, 14.897], [8.474, 9.092, 20.579], [10.563, 9.315, 18.788], [2.816, 1.446, 15.656], [1.554, 9.492, 20.748], [2.07, 9.098, 15.682], [1.149, 0.248, 19.466], [8.221, 7.507, 16.67], [4.706, 1.987, 19.464]]}, "run_times": ["melt and quench of 2 cells with the learned potential PET-MAD, 64 runs (166 atoms): 2,057 to 5,194 s each on 4 vCPUs (AMD EPYC, Intel Xeon).", "r²SCAN relaxation, 127 runs (166 atoms): 99 to 726 s each on 16 vCPUs (AMD EPYC, Intel Xeon).", "HSE06 single point, 4 runs (166 atoms): 439 to 823 s each on 16 vCPUs (AMD EPYC, Intel Xeon)."]}